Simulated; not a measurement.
{"formula": "HgAsP", "space_group": "R3m", "property": "Raman spectrum", "method": {"name": "harmonic modes at Γ, from force constants by displacements in r²SCAN+rVV10, and Born charges and Raman tensors by perturbation theory in r²SCAN, with Placzek's formula for a powder's areas at 532 nm and 300 K, off resonance", "program": "The DFT code, with our own scripts for the modes, their symmetries and their areas", "known_error": "In our tests on 40 insulators, half of 110 measured Raman lines were met within 1.4%, and nine in ten within 7%; the line of largest area was the one that is measured strongest in 8 of 10 crystals (whose spectra we took from memory), and no efficiency was set against a measured one."}, "notes": ["Strongest means of largest area. Widths aren't calculated, and a narrow line may stand taller.", "Only a few kinds of bond are examined in naming a mode's motion, so it may also stretch others.", "Polar modes are given at their transverse frequencies, with only the Raman area that is scattered within about 15 cm⁻¹ of those. Their longitudinal and oblique waves scatter at other frequencies, and are left out of the lines, the total and the shares.", "Stability away from Γ wasn't calculated.", "The values leave out spin–orbit coupling.", "The remaining notes are on the crystal's structure and ground state.", "Without spin–orbit coupling, a narrow gap in r²SCAN+rVV10 of a compound of Sb, Te, Hg or Tl can be too wide as well as too narrow."], "caution": "Some of these results are doubtful; see the notes after them.", "structure": {"cell": {"a": 3.413, "c": 22.104}, "sites": [["Hg", "3a", 0, 0, 0], ["As", "3a", 0, 0, 0.1948], ["P", "3a", 0, 0, 0.4689]], "relaxed_in": "r²SCAN+rVV10", "starting_structure": "a calculated one from the Alexandria database"}, "values": {"lines_allowed_by_symmetry": 4, "strongest_line_cm-1": 427, "strongest_line_percent_of_area": 54, "strongest_line_efficiency_1e-9_per_cm_per_sr": 8800, "total_efficiency_1e-9_per_cm_per_sr": 16000, "lines": [{"frequency_cm-1": 22, "symmetry": "E", "area_percent_of_strongest": null, "kinetic_energy_and_motion": "As 47%, Hg 35%, P 19%"}, {"frequency_cm-1": 55, "symmetry": "A1", "area_percent_of_strongest": 18, "kinetic_energy_and_motion": "As 46%, Hg 35%, P 19%"}, {"frequency_cm-1": 339, "symmetry": "E", "area_percent_of_strongest": 68, "kinetic_energy_and_motion": "P 71%, As 29%; stretches As–P"}, {"frequency_cm-1": 427, "symmetry": "A1", "area_percent_of_strongest": 100, "kinetic_energy_and_motion": "P 71%, As 29%; stretches As–P"}], "optical_modes_by_where_symmetry_allows_them": {"Raman and infrared": "2A1 + 2E"}, "mean_electronic_permittivity": 13.04}, "ground_state": {"method": "r²SCAN+rVV10", "program": "dft", "energy_above_hull_meV_per_atom": 63, "magnetic_order": "none"}, "notes_on_the_results": {"notes": ["Its lines under 50 cm⁻¹ aren't counted among the strongest, in the shares or in the efficiencies. They lie close to the laser's own line, and their areas go nearly as the inverse square of an unsure frequency. As calculated, and in percent of the strongest line above 50 cm⁻¹, the area is 28 at 22 cm⁻¹.", "The line at 339 cm⁻¹ is 68% as strong as the strongest, so the calculation's error could make them change places.", "In the vibration at 427 cm⁻¹, with the largest move of an atom taken as 0.1 Å, the first-order changes of length include +0.08 Å for As–P (2.37 Å long).", "With a least direct gap of only 1.44 eV in r²SCAN+rVV10, the Raman strengths are rough, and in our test a gap of 1.2 eV gave ZnO the wrong strongest line. They grow fast as a gap narrows, so any error in the gap shows in them, and a laser of 2.33 eV that is near the real gap, or above it, gives other strengths, by resonance.", "The remaining notes are on the crystal's structure and ground state.", "The crystal's relaxation began in space group Cm with 3 atoms in the primitive cell, and ended within 0.03 Å of the higher symmetry of space group R3m."]}, "run_times": {"this_property": ["r²SCAN+rVV10 finite-difference Γ-point phonons with their ground state (3 atoms, 288 k-points): 73 s on 4 vCPUs (Intel Xeon 6975P-C).", "r²SCAN DFPT permittivity and Born charges with their ground state (3 atoms, 288 k-points, 15×15×15 k-mesh for the density and further k-points of its own for the field's response): 9.5 min on 4 vCPUs (AMD EPYC 7R43).", "r²SCAN DFPT Raman tensors and χ⁽²⁾ with their ground state (3 atoms, 147 k-points, 12×12×12 k-mesh for the density and further k-points of its own for the field's response): 13 min on 16 vCPUs (Intel Xeon).", "Together these used 4.2 vCPU-hours."]}}